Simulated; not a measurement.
{"molecule": "Ga(NMe2)", "what": "The cross section and rate for the ionisation of (dimethylamido)gallium by electrons, with its polarisability, in the gas", "formula": "C2H6GaN", "ligands": {"NMe2": "dimethylamido"}, "about": "Each species is calculated as one molecule in vacuum, in its lowest form found. Molecules are chosen to fill series, and some have never been made.", "series": ["The ions of M(NMe2), in the gas", "The ions of GaX, in the gas", "The ions of GaHₙ(NMe2), in the gas", "The ions of GaMeₙ(NMe2), in the gas", "The ions of GaClₙ(NMe2), in the gas", "The ions of Ga(NMe2)ₙ, in the gas"], "method": {"structure": "The lowest form found of the neutral, a singlet, from starts that the learned potential OrbMol-v2 proposed. It was relaxed in ωB97X-D3(BJ), in PySCF.", "cross_section": "The binary-encounter-Bethe (BEB) model of Kim and Rudd (Phys. Rev. A 50, 3954), a formula with no fitted constant, on the binding and kinetic energies of Hartree–Fock orbitals from PySCF 2.15.1. Those are in def2-TZVP. The level with the largest share (100%) of the orbital that ωB97X-D3(BJ)'s ion lacks is moved to ωB97M-V's vertical ionisation energy, as is any that lies above that, and the others keep Hartree–Fock's energies, which are often too deep. The rates depend strongly on those levels, so they're rougher than the peak. It's the total over all the ions that a collision gives, but leaves out excitation followed by autoionisation. Orbitals of like energies are listed together. Atoms beyond Ne have that basis uncontracted, and SBKJC core potentials, after Huo and Kim (Chem. Phys. Lett. 319, 576). Ionisation from those cores is left out.", "on_G₀W₀'s_levels": "The same sum, on ωB97X-D3(BJ)'s orbitals in that basis, with their binding energies from PySCF's G₀W₀ (density-fitted, by analytic continuation), and with no level moved. Each estimates a band of the photoelectron spectrum, without spin–orbit coupling, though beyond about 20 eV a real band often breaks up into satellites. Levels that DFT puts deeper than 40 eV only keep DFT's energies, and are marked so. A level's make-up is Löwdin's, in the free atoms' orbitals.", "dipole_and_polarisability": "ωB97M-V without its VV10 term, in PySCF, with all electrons in x2c-TZVPPall and diffuse functions. The polarisability is the electronic part alone, from the dipole in small static fields."}, "checks_against_measurements": ["On 13 measured peak cross sections of main-group molecules (etchants, CO2 and halides of Si, Ga, Ge and Sn), BEB on Hartree–Fock's levels is off by a mean of 1.54 Å² (20.6%), and it misses the limits that were set beforehand (20% in values, 50% in their differences, and 85% of those with the right sign). Its mean signed error is -9.8%, and its largest is 3.71 Å². Its differences between related molecules are 38% off, and 10 of the 11 that are clearly not zero have the right sign. On those 13, BEB on G₀W₀'s levels is off by 22.7%, and misses the limits too. On 7 more (alcohols, oxides of nitrogen and C2H2), which are too few to judge, the two are off by 12.5% and 20.6%, or 16.1% and 19.5% with a rough value for SiMe4.", "The rates, and the cross sections away from the peak, aren't checked.", "On 240 measured photoelectron bands up to 20 eV, of 50 small closed-shell molecules with no metal (matched in order), G₀W₀ is off by a mean of 0.24 eV (1.6%) and at most 1.0 eV, which passes the limit of 3% that was set beforehand. On 58 measured first bands of closed shells, many with heavy atoms, G₀W₀ is off by a mean of 0.15 eV (1.3%) and at most 0.5 eV, which passes the limit of 3% that was set beforehand. Radicals' aren't checked.", "On 16 measured polarisabilities (of hydrides, halides, three metallocenes and OsO4), ωB97M-V is off by a mean of 0.31 Å³ (3.6%), which passes the limit of 6% that was set beforehand, as do its trends. It had no case like this one, so this counts as unchecked."], "vertical_ionisation_energy_eV": {"ωB97M-V": 7.93, "PBE0-D3(BJ)": 7.84, "r²SCAN-D4": 7.82, "B2GP-PLYP-D3(BJ)": 7.98, "CCSD(T)": 8.05}, "Hartree–Fock_orbitals_[binding_eV,kinetic_eV,electrons]": [[8.6, 26.3, 2], [9.0, 40.2, 2, "moved to the ionisation energy"], [13.4, 33.7, 2], [13.8, 34.0, 2], [14.5, 27.4, 2], [16.1, 34.6, 2], [16.6, 26.4, 2], [17.3, 29.8, 2], [22.4, 42.6, 2], [25.7, 37.5, 2], [30.7, 270.6, 2], [31.2, 352.2, 8], [32.3, 123.2, 2], [122.3, 166.7, 6], [178.4, 88.7, 2], [305.9, 436.0, 4], [422.3, 601.9, 2]], "BEB_cross_section_Å²": {"8 eV": 0.013, "10 eV": 0.715, "12 eV": 1.52, "15 eV": 2.69, "20 eV": 5.05, "30 eV": 8.34, "50 eV": 11.0, "70 eV": 11.5, "100 eV": 11.1, "200 eV": 8.87, "500 eV": 5.36, "1000 eV": 3.33}, "its_peak": {"eV": 71, "Å²": 11.5}, "BEB_rate_coefficient_for_Maxwellian_electrons_m³_per_s": {"kT = 2 eV": {"value": 7.6e-16, "with_the_methods'_highest_and_lowest_ionisation_energies": [7.3e-16, 7.9e-16]}, "kT = 3 eV": {"value": 4.3e-15, "with_the_methods'_highest_and_lowest_ionisation_energies": [4.2e-15, 4.4e-15]}, "kT = 5 eV": {"value": 2.1e-14, "with_the_methods'_highest_and_lowest_ionisation_energies": [2.1e-14, 2.1e-14]}, "kT = 10 eV": {"value": 9e-14, "with_the_methods'_highest_and_lowest_ionisation_energies": [9e-14, 9.1e-14]}}, "on_G₀W₀'s_levels": {"G₀W₀_levels_[binding_eV,kinetic_eV,electrons,make-up]": [[8.2, 41.3, 2, "68% N 2p"], [8.7, 33.3, 2, "46% Ga 4s, 22% Ga 4p"], [12.7, 32.3, 2, "31% Ga 4s, 27% C 2p"], [13.0, 34.4, 2, "52% C 2p, 33% H 1s"], [13.8, 28.1, 2, "59% C 2p, 38% H 1s"], [15.0, 36.4, 2, "48% C 2p, 28% N 2p"], [15.3, 26.8, 2, "53% C 2p, 26% H 1s"], [16.0, 30.9, 2, "40% C 2p, 27% N 2p"], [19.9, 48.2, 2, "30% H 1s, 21% C 2p"], [22.8, 43.5, 2, "47% C 2s, 32% H 1s"], [25.6, 349.2, 10, "98% Ga 3d"], [27.3, 55.2, 2, "42% N 2s, 25% C 2s"], [104.4, 165.6, 6, "100% Ga 3p", "DFT's"], [155.3, 87.9, 2, "100% Ga 3s", "DFT's"], [279.9, 435.5, 4, "99% C 1s", "DFT's"], [391.3, 601.4, 2, "100% N 1s", "DFT's"]], "BEB_cross_section_Å²": {"10 eV": 0.564, "12 eV": 1.28, "15 eV": 2.55, "20 eV": 5.17, "30 eV": 8.77, "50 eV": 11.7, "70 eV": 12.2, "100 eV": 11.9, "200 eV": 9.53, "500 eV": 5.79, "1000 eV": 3.61}, "its_peak": {"eV": 72, "Å²": 12.2}, "BEB_rate_coefficient_for_Maxwellian_electrons_m³_per_s": {"kT = 2 eV": 6.5e-16, "kT = 3 eV": 4e-15, "kT = 5 eV": 2.1e-14, "kT = 10 eV": 9.3e-14}, "agreement": "Its first level, at 8.22 eV, is 4% above ωB97M-V's vertical ionisation energy. Its peak is 7% above that on Hartree–Fock's levels, and its rate at kT = 3 eV is 8% below theirs."}, "in_ωB97M-V": {"dipole_moment_D": 0.54, "mean_polarisability_Å³": 10.8}, "atoms_in_ωB97X-D3(BJ)_Å": "Ga 0.000 0.000 0.000; C -1.556 2.203 -1.127; N -0.277 1.731 -0.646; C 0.766 2.729 -0.715; H -1.508 2.517 -2.181; H -2.309 1.410 -1.054; H -1.922 3.062 -0.545; H 1.712 2.320 -0.341; H 0.527 3.615 -0.108; H 0.939 3.073 -1.745", "run_times": ["ωB97X-D3(BJ) relaxations of a neutral species, with its vibrations, and its single points in four functionals and with spin–orbit coupling, and its ions at that structure, its Hartree–Fock orbitals and its dipole in small fields, in PySCF (10 atoms): 524 s on 4 vCPUs (AMD EPYC).", "ωB97X-D3(BJ) single points of a neutral and its cation, with the neutral's Hartree–Fock orbitals and G0W0 levels, in PySCF (10 atoms): 54 s on 4 vCPUs (AMD EPYC)."]}